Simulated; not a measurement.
{"formula": "Sc3MgPd4", "space_group": "R-3m", "property": "optical response and colour of a metal", "method": {"name": "r²SCAN", "program": "dft", "known_error": "In our tests on 21 metals, its reflectance near 633 nm missed the measured one by 4 percentage points in the median, but by 19 to 28 in copper, TiN and AuAl₂, and in an earlier test by 38 in VN."}, "notes": ["The spectrum is that of independent particles, without local fields or spin–orbit coupling. The free electrons' damping isn't calculated, but taken as 0.1 eV. The transitions between bands are smeared by 0.1 eV, and their lifetimes, which would smooth peaks and dips, are left out.", "A reflectance is a flat surface's at normal incidence, and the colour is that of its mirror reflection in daylight. They and ε are means over polarisations. The film is free-standing and has that mean ε, and the sunlight is AM1.5G. The sphere is far smaller than the wavelength, and a value for a range is a mean over photon energy. The dip is the lowest clear local minimum from 390 to 750 nm, and its place is only rough.", "The lowest plasmon is taken as the first energy at which ε₁ rises through zero with an ε₂ under 2, or under 5 if that zero is sharp. The strongest peak of energy loss can lie far higher. Over 8 eV ε₁ often grazes zero, so the plasmon can be many eV wide, and another zero could have counted. Its energy hasn't been tested against measurement."], "values": {"unscreened_plasma_energy_of_free_electrons_eV": 5.78, "polarisation_of_plasmon_and_onset": "none, as they are those of the mean ε", "lowest_plasmon_eV": 10.74, "interband_onset_eV": null, "reflectance_percent": {"450 nm": 28, "550 nm": 42, "633 nm": 57, "650 nm": 62}, "permittivity_at_633_nm": {"ε1": -4.6, "ε2": 5.2}, "dip_in_reflectance": {"wavelength_nm": 430, "reflectance_percent": 27}, "interband_ε2": {"0.5 eV": 77, "0.75 eV": 30, "1 eV": 13, "1.25 eV": 7.7, "1.5 eV": 6.0, "2 eV": 4.9, "3 eV": 5.8, "5 eV": 13}, "plasmonic_quality_−ε1/ε2_at_633_nm": 0.89, "colour_CIELAB": {"L*": 72, "a*": 2, "b*": 17, "C*": 17}, "sunlight_absorbed_by_an_opaque_piece_percent": 34, "daylight_through_a_10_nm_film_percent": 53, "width_of_hyperbolic_range_eV": 0.0, "absorption_of_a_small_sphere_in_water_um2_per_um3": {"400 to 700 nm": 33, "700 to 1350 nm": 4.8}, "mean_interband_ε2_from_800_to_2500_nm": 22}, "structure": {"cell": {"a": 4.619, "c": 22.581}, "sites": [["Sc", "3a", 0, 0, 0], ["Sc", "6c", 0, 0, 0.2466], ["Mg", "3b", 0, 0, 0.5], ["Pd", "6c", 0, 0, 0.1228], ["Pd", "6c", 0, 0, 0.373]], "relaxed_in": "r²SCAN", "starting_structure": "a guess, made by putting other elements into another crystal's structure, and relaxing or resizing it with learned potentials"}, "ground_state": {"method": "r²SCAN", "program": "dft", "energy_above_hull_meV_per_atom": 0, "magnetic_order": "none"}, "notes_on_the_results": {"notes": ["The free electrons' plasma energy is 5.78 eV (5.8 across c and 5.7 along c). The mean ε₁ first rises through zero at 2.64 eV, but with an ε₂ of 5.4 that is too damped to count as a plasmon. The lowest zero that is sharp, or has little loss, is the plasmon at 10.74 eV.", "Up to 8 eV, the mean ε₂ of the transitions between bands has local peaks of 7.1 at 2.3 eV and 13 at 5.0 eV. It is already over 1 at 0.3 eV, the lowest energy that is looked at, so no onset is given. A clear window, in which it stays under 1 just above the plasmon, is looked for only where the plasmon lies under 5 eV.", "At 633 nm, depending on the polarisation, it reflects 56% across c and 60% along c, a contrast of 4 points.", "Between 0.5 and 5 eV, a small sphere of it in water absorbs with its most prominent peak at 2.00 eV, where its cross-section for each volume is 41 μm² per μm³ and ε is −3.5 + 4.9i for the polarisation that absorbs most. The sphere's plasmon needs ε₁ near −3.5 and a small ε₂.", "From 2.59 eV to 2.72 eV, ε₁ is negative for one polarisation and positive for another. But to count as hyperbolic it has to be larger in size than ε₂ in both, and no such range is 0.05 eV wide. Within that stretch it comes nearest at 2.66 eV, where ε is 0.60 + 5.3i across c and −0.62 + 5.4i along c."]}, "run_times": {"this_property": ["r²SCAN single point with independent-particle optics (8 atoms, 500 k-points, 136 bands, k·p interpolation between the k-points): 86 s on 4 vCPUs (AMD EPYC)."]}}